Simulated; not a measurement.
{"formula": "LaY2ScSe6", "space_group": "R3", "property": "band gap", "method": {"name": "HSE06, without phonons or spin–orbit coupling, but for the values that name the coupling", "program": "dft", "known_error": "In our tests on 150 semiconductors to which it gave 1 to 4 eV, HSE06 missed the measured gap by 0.3 eV on average, and was up to about 1 eV too narrow in ionic ones."}, "notes": ["HSE06's band edges were sought on its k-mesh, at points where the ground state's bands lie at or near their edges, and where its own levels pointed to a narrower gap. So a place that symmetry doesn't fix is usually taken from those bands, and is only rough.", "In our tests on 16 gaps under 4 eV, HSE06 with the coupling was 0.2 eV narrower than measured on average, and it can be 1 eV narrower in an ionic crystal.", "Coordinates of k are in the reciprocal axes of the conventional cell."], "structure": {"cell": {"a": 7.167, "c": 19.195}, "sites": [["La", "3a", 0, 0, 0], ["Y", "3a", 0, 0, 0.2009], ["Y", "3a", 0, 0, 0.7089], ["Sc", "3a", 0, 0, 0.5116], ["Se", "9b", 0.0081, 0.3584, 0.7744], ["Se", "9b", 0.055, 0.6898, 0.2715]], "relaxed_in": "r²SCAN+rVV10", "starting_structure": "a calculated one from the Alexandria database"}, "values": {"band_gap_eV": 2.72, "gap_type": "indirect", "valence_top_at": "Γ", "conduction_bottom_at": "near k = (0.61, −0.27, 0.08)", "least_direct_gap_eV": 2.91, "least_direct_gap_at": "Γ", "band_gap_with_spin_orbit_eV": 2.62}, "ground_state": {"method": "r²SCAN+rVV10", "program": "dft", "energy_above_hull_meV_per_atom": 90, "band_gap_eV": 2.2, "magnetic_order": "none"}, "notes_on_the_results": {"notes": ["The gap with spin–orbit coupling is HSE06's, less the 0.10 eV that the coupling takes from the gap in r²SCAN on this structure."]}, "run_times": {"this_property": ["HSE06 single point with band energies (10 atoms, 50 k-points, bands at 4 k-points): 46 s on 16 vCPUs (AMD EPYC).", "r²SCAN single point, 2 runs (10 atoms): 13 s (50 k-points) and 26 s (162 k-points) on 4 vCPUs (AMD EPYC).", "r²SCAN single point with band energies, 3 runs (10 atoms, 50 k-points): from 14 s (bands at 15 k-points) to 25 s (bands at 41 k-points) on 4 vCPUs (AMD EPYC), summing to 57 s.", "r²SCAN+SOC single point with band energies (10 atoms, 50 k-points, with a search for the band edges over many further k-points): 34 s on 16 vCPUs (AMD EPYC).", "Together these used 28 vCPU-minutes.", "Of these, the runs added for a study of the band edges with spin–orbit coupling (methods run: r²SCAN, r²SCAN+SOC) used 15 vCPU-minutes.", "A calculation may also rest on runs that weren't added for it."]}}